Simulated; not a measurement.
{"formula": "SrAu2Ge2", "space_group": "I4/mmm", "property": "surface energy and work function", "of": {"face": "(1 0 1)", "terminations": ["Au, with Ge at 0.54 Å beneath it as cut", "Sr, with Au at 1.04 Å beneath it as cut"]}, "method": {"name": "r²SCAN on a slab", "program": "dft", "known_error": "In our r²SCAN tests, work functions were 0.2 eV too low on average and up to 0.7 (37 faces of 16 crystals), and five elements' mean surface energies within 21% of measurement; compounds' are untested."}, "notes": ["The surface stress is rough: in our test on one face of a metal, it went from 0.8 to 1.9 N/m with the mesh and the thickness.", "The cut breaks 15.5 Sr–Au (3.45 Å), 15.5 Sr–Ge (3.45 Å), 7.8 Au–Au (3.22 Å) and 7.8 Au–Ge (2.64 Å) bonds per nm², for the two new faces together.", "The slab's two sides differ, so its energy and stress are their means, and any pair of numbers is in the order of the terminations.", "The slab is bare and stoichiometric. A learned potential (PET-OMat) chose its cut and starting positions, from which r²SCAN relaxed it, with its middle held. A reconstruction may have been missed, and no other thickness was tried.", "The values leave out spin–orbit coupling."], "values": {"mean_surface_energy_J_per_m2": 0.82, "work_function_eV": [4.79, 2.06], "mean_tensile_surface_stress_averaged_over_directions_N_per_m": 1.4, "outer_atoms_move_out_from_slab_middle_A": [{"Au": -0.29}, {"Sr": -0.29}]}, "structure": {"cell": {"a": 4.549, "c": 10.365}, "sites": [["Sr", "2a", 0, 0, 0], ["Au", "4d", 0, 0.5, 0.25], ["Ge", "4e", 0, 0, 0.3789]], "relaxed_in": "r²SCAN", "starting_structure": "a measured one from the Crystallography Open Database", "slab": {"atoms": 20, "thickness_A": 16.7, "surface_cell": {"a": 4.55, "b": 6.1, "gamma": 111.9}}}, "ground_state": {"method": "r²SCAN", "program": "dft", "energy_above_hull_meV_per_atom": 0, "magnetic_order": "none"}, "notes_on_the_results": {"notes": ["Another cut of this face gives 0.75 J/m²."]}, "run_times": {"this_property": ["The learned potential PET-OMat, first guess at the structure, which DFT may not use (5 atoms): 10 s on 4 vCPUs (AMD EPYC).", "The learned potential PET-OMat, screening and relaxations of candidate slabs, 3 runs (at most 112 atoms): from 36 s (1 face) to 3.9 min (13 faces) on 16 vCPUs, summing to 5.2 min.", "r²SCAN relaxation in a fixed cell, 6 runs (cell with vacuum): from 24 s (15 atoms, 64 k-points, 5 steps) to 2.0 min (30 atoms, 64 k-points, 8 steps) on 16 vCPUs (AMD EPYC), summing to 7.5 min.", "r²SCAN single point, 7 runs: from 26 s (10 atoms, 960 k-points) to 93 s (30 atoms, 84 k-points, cell with vacuum) on 16 vCPUs, summing to 6.6 min.", "r²SCAN single point, 4 runs: from 43 s (5 atoms, 1,872 k-points) to 84 s (5 atoms, 2,016 k-points) on 4 vCPUs (AMD EPYC), summing to 4.0 min.", "Together these used 5.4 vCPU-hours.", "These runs were for 6 cuts of its faces together."]}}